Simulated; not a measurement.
{"material": "Mo₂B on N-terminated diamond(001)", "family": "contacts to diamond", "design": {"semiconductor": "diamond", "face": "(001)", "contact": "Mo2B", "termination": "N"}, "name": "Mo₂B on N-terminated diamond(001)", "semiconductor": "diamond", "semiconductor_face": "(001)", "contact": "Mo2B", "contact_structure": "relaxed from COD 1511240", "contact_space_group": "I4/mcm", "spin": "none, so any magnetic order is left out", "terminating_element": "N", "segregated_element": null, "method": "Periodic cells of alternating semiconductor and contact, each with two interfaces and its own orientation of the contact, which takes the strain. The learned potential PET-MAD chose each cell's endings and arrangement. Our DFT code then relaxed all but the semiconductor's middle in r²SCAN (PAW, 480 eV). A barrier joins r²SCAN's Fermi level to the bulk's HSE06 band edges through the electrostatic potential in that middle, with spin–orbit coupling in the valence edge. It and the interface energy are means of the cell's two interfaces. The interface energy is against the bulk semiconductor and the strained contact, whose strain energy is the learned potential's, at the chemical potentials given, which are in the middle of any range that is left free, and against the pure element for any added atoms. That with no reservoir has each cell at the potentials that favour it least, of those that the two crystals allow. A relaxation has settled once its forces are under 0.12 eV/Å and the next step promises under 0.03 eV, or once they are under 0.35 eV/Å and two steps have gained under 0.03 eV.", "check_against_measurements": {"summary": "This method failed its comparison with measurements on such contacts. Against published hole barriers of 38 contacts on bare or terminated diamond, it was 0.62 eV off (root mean square), and 0.31 eV too high on average. The difference between two contacts or terminations was 0.66 eV off, which ties with the 0.67 eV of predicting none. Compounds and interface energies are unchecked. That comparison came before terminated faces were made to keep their order, and a rerun of most of those cases was no better. The calculated gap is 5.30 eV, against a measured 5.47 (as quoted by Baumann and Nemanich, Journal of Applied Physics 83, 2072, 1998). So these values are this method's, and aren't known to be a real contact's.", "properties": {}}, "notes": ["with one cell, the barrier is that of the arrangement found, and another search could give a different one", "every interface is clean and at 0 K; the search lets the outer 3 to 4 Å of each crystal mix, which for a reactive metal can take up most or all of the contact, as that may be only 11 Å thick", "the search is short and can miss the lowest arrangement, and the barriers have no image lowering or band bending", "the k-mesh is shifted to leave out the zone's centre, so states at a band's very edge aren't sampled; a negative barrier means that the Fermi level lies in the band, and its size is rough", "VASP supplied the band edges' small steps from the k-mesh to the true extrema, and the spin–orbit shift", "each face has one terminating atom for each of its outer atoms, and the search favoured arrangements that keep that layer on it under the contact"], "electron_barrier_eV": 2.89, "hole_barrier_eV": 2.41, "hse06_band_gap_eV": 5.3, "interface_energy_J_per_m2": 2.23, "interface_energy_with_no_reservoir_J_per_m2": 2.23, "values_are": "means over the cells", "cells_without_a_result": 0, "barrier_standard_error_eV": 0.17, "barrier_standard_error_is": "from the 0.17 eV by which such a contact's cells usually scatter", "chemical_potentials_against_the_elements_eV": {"C": 0.0, "Mo": -0.25, "B": -0.49}, "cells": [{"contact_face": "(001)", "contact_strains_percent": [1.7, 1.7], "area_angstrom2": 31.7, "formula": "C85B10Mo20N10", "electron_barrier_eV": 2.89, "hole_barrier_eV": 2.41, "interface_energy_J_per_m2": 2.23, "k_mesh": [6, 6, 1], "largest_force_eV_per_angstrom": 0.281, "relaxation_settled": true, "thickest_mixed_layer_angstrom": 0.0, "contact_atoms": 30, "contact_atoms_over_3.6_angstrom_from_the_semiconductors": 20, "structure_from_the_learned_potential": {"lattice_angstrom": [[2.518, 5.035, 0.0], [-5.035, 2.518, 0.0], [2.511, -0.008, 28.821]], "species": ["B", "B", "Mo", "Mo", "Mo", "Mo", "B", "N", "N", "N", "N", "N", "C", "C", "C", "C", "C", "C", "C", "C", "C", "C", "C", "C", "C", "C", "C", "C", "C", "C", "C", "C", "C", "C", "C", "C", "C", "C", "C", "C", "C", "C", "C", "C", "C", "C", "C", "C", "C", "C", "C", "C", "C", "C", "C", "C", "C", "C", "C", "C", "C", "C", "C", "C", "C", "C", "C", "C", "C", "C", "C", "C", "C", "C", "C", "C", "C", "C", "C", "C", "C", "C", "C", "C", "C", "C", "C", "C", "C", "C", "C", "C", "C", "C", "C", "C", "C", "N", "N", "N", "N", "N", "B", "Mo", "Mo", "Mo", "Mo", "B", "B", "Mo", "Mo", "Mo", "Mo", "B", "B", "Mo", "Mo", "Mo", "Mo", "B", "B", "Mo", "Mo", "Mo", "Mo"], "cartesian_positions_angstrom": [[0.007, 2.524, -11.052], [-1.252, 6.298, -10.618], [-1.248, 4.029, -9.718], [-3.778, 3.536, -9.718], [-1.556, 1.307, -9.69], [1.568, 3.741, -9.691], [-1.259, 6.302, -8.813], [-1.264, 2.568, -8.02], [-3.761, 5.002, -8.019], [1.268, 5.041, -7.984], [-1.25, 5.089, -7.918], [-3.776, 2.478, -7.916], [0.006, 2.538, -7.176], [-2.496, 2.535, -7.11], [2.503, 5.064, -7.1], [-2.53, 5.028, -7.106], [0.027, 5.032, -7.11], [0.003, 1.287, -6.239], [0.012, 3.782, -6.236], [-2.536, 6.305, -6.224], [-2.493, 1.265, -6.223], [-2.51, 3.78, -6.224], [-1.251, 3.784, -5.345], [-1.245, 1.274, -5.34], [-3.771, 3.785, -5.346], [-1.255, 6.304, -5.346], [1.26, 3.783, -5.334], [-1.258, 5.045, -4.453], [-3.776, 2.527, -4.453], [-1.259, 2.53, -4.449], [1.258, 2.522, -4.449], [1.257, 5.049, -4.446], [0.0, 5.036, -3.561], [-2.518, 2.518, -3.561], [-2.518, 5.036, -3.561], [0.0, 0.0, -3.561], [0.0, 2.518, -3.561], [0.0, 6.294, -2.67], [-2.518, 3.777, -2.67], [-2.518, 6.294, -2.67], [0.0, 1.259, -2.67], [0.0, 3.777, -2.67], [1.259, 3.777, -1.78], [-1.259, 1.259, -1.78], [-1.259, 3.777, -1.78], [-1.259, 6.294, -1.78], [-3.777, 3.777, -1.78], [1.259, 5.036, -0.89], [-1.259, 2.518, -0.89], [-1.259, 5.036, -0.89], [-3.777, 2.518, -0.89], [1.259, 2.518, -0.89], [-2.518, 5.036, 0.0], [0.0, 0.0, 0.0], [0.0, 2.518, 0.0], [0.0, 5.036, 0.0], [-2.518, 2.518, 0.0], [-2.518, 6.294, 0.89], [0.0, 1.259, 0.89], [0.0, 3.777, 0.89], [-2.518, 1.259, 0.89], [-2.518, 3.777, 0.89], [-1.259, 3.777, 1.78], [-1.259, 6.294, 1.78], [-3.777, 3.777, 1.78], [1.259, 3.777, 1.78], [-1.259, 1.259, 1.78], [-1.259, 5.036, 2.67], [-3.777, 2.518, 2.67], [1.259, 2.518, 2.67], [1.259, 5.036, 2.67], [-1.259, 2.518, 2.67], [0.0, 2.518, 3.561], [0.0, 5.036, 3.561], [-2.518, 2.518, 3.561], [-2.518, 5.036, 3.561], [0.0, 0.0, 3.561], [-2.514, 6.292, 4.447], [-2.517, 3.777, 4.448], [-2.512, 1.256, 4.45], [0.003, 3.781, 4.447], [0.003, 1.261, 4.453], [-1.256, 6.285, 5.337], [1.266, 3.768, 5.333], [-3.773, 3.772, 5.341], [-1.261, 3.773, 5.335], [-1.255, 1.25, 5.345], [-3.78, 2.508, 6.218], [1.259, 5.008, 6.224], [-1.264, 2.53, 6.219], [-3.775, 5.035, 6.234], [-1.266, 5.027, 6.226], [0.003, 2.538, 7.099], [-0.016, 5.009, 7.095], [-2.535, 2.528, 7.104], [-2.502, 7.531, 7.109], [-2.512, 5.03, 7.162], [-0.047, 1.263, 7.912], [-2.475, 1.247, 7.911], [-0.008, 3.775, 7.979], [-2.561, 3.763, 8.012], [-2.468, 6.296, 8.015], [-1.261, 1.256, 8.806], [-1.305, 3.468, 9.687], [1.298, 4.075, 9.686], [-1.011, 6.284, 9.716], [-4.026, 3.78, 9.714], [-1.258, 1.252, 10.611], [-2.517, 5.032, 11.045], [-2.47, 2.845, 12.085], [-2.568, 7.218, 12.084], [-0.378, 5.087, 12.037], [0.378, 2.461, 12.037], [-2.517, 5.032, 12.997], [-1.258, 1.256, 13.454], [1.301, 4.13, 14.404], [-1.302, 3.418, 14.405], [-4.134, 3.816, 14.413], [-0.902, 6.251, 14.412], [-1.258, 1.256, 15.361], [-2.518, 5.033, 15.818], [-2.464, 2.891, 16.78], [-2.574, 7.175, 16.782], [-0.332, 5.081, 16.733], [0.331, 2.469, 16.733]]}, "structure_relaxed_in_r2scan": {"lattice_angstrom": [[2.518, 5.035, 0.0], [-5.035, 2.518, 0.0], [2.521, 0.011, 28.842]], "species": ["B", "B", "Mo", "Mo", "Mo", "Mo", "B", "N", "N", "N", "N", "N", "C", "C", "C", "C", "C", "C", "C", "C", "C", "C", "C", "C", "C", "C", "C", "C", "C", "C", "C", "C", "C", "C", "C", "C", "C", "C", "C", "C", "C", "C", "C", "C", "C", "C", "C", "C", "C", "C", "C", "C", "C", "C", "C", "C", "C", "C", "C", "C", "C", "C", "C", "C", "C", "C", "C", "C", "C", "C", "C", "C", "C", "C", "C", "C", "C", "C", "C", "C", "C", "C", "C", "C", "C", "C", "C", "C", "C", "C", "C", "C", "C", "C", "C", "C", "C", "N", "N", "N", "N", "N", "B", "Mo", "Mo", "Mo", "Mo", "B", "B", "Mo", "Mo", "Mo", "Mo", "B", "B", "Mo", "Mo", "Mo", "Mo", "B", "B", "Mo", "Mo", "Mo", "Mo"], "cartesian_positions_angstrom": [[0.004, 2.512, -11.07], [-1.255, 6.288, -10.646], [-1.255, 4.011, -9.732], [-3.773, 3.53, -9.732], [-1.551, 1.324, -9.721], [1.559, 3.699, -9.721], [-1.255, 6.288, -8.829], [-1.261, 2.563, -8.013], [-3.769, 4.979, -8.011], [1.265, 5.03, -7.99], [-1.249, 5.08, -7.921], [-3.778, 2.46, -7.922], [0.001, 2.508, -7.166], [-2.492, 2.518, -7.11], [2.499, 5.036, -7.107], [-2.536, 5.015, -7.112], [0.03, 5.017, -7.11], [-0.0, 1.258, -6.239], [0.006, 3.76, -6.241], [-2.539, 6.281, -6.224], [-2.496, 1.25, -6.223], [-2.518, 3.766, -6.225], [-1.255, 3.771, -5.346], [-1.25, 1.261, -5.336], [-3.777, 3.774, -5.341], [-1.258, 6.29, -5.349], [1.253, 3.771, -5.334], [-1.258, 5.032, -4.454], [-3.778, 2.511, -4.452], [-1.258, 2.517, -4.448], [1.257, 2.513, -4.447], [1.259, 5.034, -4.447], [0.0, 5.036, -3.561], [-2.518, 2.518, -3.561], [-2.518, 5.036, -3.561], [0.0, 0.0, -3.561], [0.0, 2.518, -3.561], [0.0, 6.294, -2.67], [-2.518, 3.777, -2.67], [-2.518, 6.294, -2.67], [0.0, 1.259, -2.67], [0.0, 3.777, -2.67], [1.259, 3.777, -1.78], [-1.259, 1.259, -1.78], [-1.259, 3.777, -1.78], [-1.259, 6.294, -1.78], [-3.777, 3.777, -1.78], [1.259, 5.036, -0.89], [-1.259, 2.518, -0.89], [-1.259, 5.036, -0.89], [-3.777, 2.518, -0.89], [1.259, 2.518, -0.89], [-2.518, 5.036, 0.0], [0.0, 0.0, 0.0], [0.0, 2.518, 0.0], [0.0, 5.036, 0.0], [-2.518, 2.518, 0.0], [-2.518, 6.294, 0.89], [0.0, 1.259, 0.89], [0.0, 3.777, 0.89], [-2.518, 1.259, 0.89], [-2.518, 3.777, 0.89], [-1.259, 3.777, 1.78], [-1.259, 6.294, 1.78], [-3.777, 3.777, 1.78], [1.259, 3.777, 1.78], [-1.259, 1.259, 1.78], [-1.259, 5.036, 2.67], [-3.777, 2.518, 2.67], [1.259, 2.518, 2.67], [1.259, 5.036, 2.67], [-1.259, 2.518, 2.67], [0.0, 2.518, 3.561], [0.0, 5.036, 3.561], [-2.518, 2.518, 3.561], [-2.518, 5.036, 3.561], [0.0, 0.0, 3.561], [-2.516, 6.293, 4.448], [-2.52, 3.778, 4.449], [-2.516, 1.257, 4.452], [0.002, 3.777, 4.447], [-0.003, 1.26, 4.454], [-1.259, 6.295, 5.343], [1.262, 3.771, 5.336], [-3.776, 3.786, 5.344], [-1.262, 3.788, 5.335], [-1.26, 1.262, 5.35], [-3.772, 2.522, 6.223], [1.267, 5.016, 6.223], [-1.256, 2.543, 6.224], [-3.765, 5.044, 6.242], [-1.261, 5.035, 6.242], [0.013, 2.548, 7.11], [-0.002, 5.015, 7.11], [-2.524, 2.545, 7.111], [-2.502, 7.539, 7.111], [-2.514, 5.039, 7.167], [-0.043, 1.271, 7.925], [-2.46, 1.258, 7.923], [0.008, 3.782, 7.993], [-2.563, 3.776, 8.016], [-2.46, 6.305, 8.013], [-1.252, 1.264, 8.832], [-1.323, 3.486, 9.724], [1.338, 4.077, 9.724], [-1.011, 6.299, 9.734], [-4.01, 3.782, 9.735], [-1.252, 1.264, 10.648], [-2.511, 5.041, 11.072], [-2.426, 2.888, 12.111], [-2.596, 7.193, 12.111], [-0.39, 5.119, 12.044], [0.403, 2.445, 12.044], [-2.511, 5.04, 13.1], [-1.252, 1.264, 13.429], [1.32, 4.174, 14.435], [-1.307, 3.388, 14.435], [-4.163, 3.836, 14.409], [-0.859, 6.245, 14.409], [-1.252, 1.264, 15.415], [-2.511, 5.04, 15.743], [-2.433, 2.919, 16.8], [-2.59, 7.162, 16.8], [-0.359, 5.125, 16.733], [0.372, 2.438, 16.733]]}}], "run_times": ["structure search with the learned potential PET-MAD, 2 runs (125 to 184 atoms): 1,475 to 1,484 s each on 16 vCPUs (AMD EPYC).", "r²SCAN relaxation in our DFT code (125 atoms): 90 s on 16 vCPUs (AMD EPYC).", "r²SCAN single point in our DFT code (125 atoms): 361 s on 16 vCPUs (Intel Xeon)."]}